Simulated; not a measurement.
{"formula": "Sb2S3", "space_group": "Pnma", "property": "a dopant's or impurity's charge states, levels and formation energy", "of": {"defect": "O on S's site", "site": ["S", "4c", 0.2047, 0.25, 0.3092]}, "series": ["Guests on S's site in Sb2S3 (Pnma)", "O on S's site in different crystals"], "results": {"r²SCAN+rVV10": {"method": {"name": "r²SCAN+rVV10 supercell at one k-point, searched from several starting structures in PBEsol, corrected for its size, and set against HSE06's band edges, with the energies of the states that are stable or nearly so from a larger supercell of 120 atoms at four k-points", "program": "VASP 6.6.1 for the supercells and the alignment of the band edges, and our DFT code for the host's permittivities, gap in HSE06 and competing phases, with our own scripts for the search, the relaxations and the size correction", "known_error": "As it's run here, against 16 measured levels of s and p elements on a site (12 in Si or Ge), this method was 0.09 eV off on average, or 7% of the gap (34% at worst), where guessing mid-gap is 31% off. That passed our mark. It gave no value for 2 more. The tests of the method as it's run here weren't blind: the calculation, and our rules for which values count, were refined after results on those cases had been seen, though nothing was fitted to them. Formation energies were checked only for 8 interstitial 3d metals in Si, and were 0.43 eV (16%) from measured ones on average, and mostly too low.", "formation_energies": "They are VASP's, all raised by 0.15 eV, which is our DFT code's difference from it on single points at a charge of 0, each with its own elements. That is because VASP's PAW files here are lighter."}, "values": {"host_band_gap_in_HSE06_eV": 1.83, "stable_charges": [0, -2], "further_charges_may_be_stable": true, "transition_levels": [{"charges": "0/-2", "above_valence_band_eV": 1.59, "below_conduction_band_eV": 0.24}], "formation_energy_with_fermi_level_at_valence_band_top_eV": {"+2": 0.79, "0": 0.69, "-2": 3.86}, "formation_energy_with_fermi_level_in_mid_gap_eV": 0.69, "growth_for_these_energies": {"favours_the_defect": "most", "chemical_potentials_from_elements_at_0_K_eV": {"O": -2.11, "S": -0.2}, "in_equilibrium_with": ["solid Sb₂OS₂ from the Materials Project"]}}, "bader_charges": {"method": "Bader's partition of r²SCAN+rVV10's density in our DFT code, on VASP's structures and spins, in units of e. They are usually much smaller than formal charges.", "by_the_cell's_charge": {"0": {"guest": -1.24, "atom_that_it_replaces": -0.82, "nearest_neighbours": [{"element": "Sb", "count": 3, "mean_charge": 1.43, "in_the_perfect_crystal": 1.28}]}, "−2": {"guest": -1.25, "atom_that_it_replaces": -0.82, "nearest_neighbours": [{"element": "Sb", "count": 2, "mean_charge": 1.37, "in_the_perfect_crystal": 1.28}]}}}, "second_code": {"method": "Our DFT code repeated the stable states in r²SCAN+rVV10 as single points on VASP's structures and spins, with its own PAW files and its own energies of the elements. It then searched each for a lower electronic state, with the spin free and the atoms held. The structures, the band edges, any change in a larger supercell and any hydrogen-like estimate are taken from the first calculation, so those aren't checked.", "formation_energy_from_the_elements_in_mid_gap": {"dft_eV": -1.22, "difference_as_percent": 10.9}, "search_by_charge": {"0": "It found no state more than 0.05 eV lower.", "−2": "It found no state more than 0.05 eV lower."}}}, "HSE06": {"method": {"name": "HSE06 supercell at one k-point, with the atoms relaxed from where r²SCAN+rVV10 left them after a search in PBEsol, and also from where the other hybrid did, and corrected for its size, with r²SCAN+rVV10's changes of energy in a larger supercell of 120 atoms at four k-points", "program": "Our DFT code, after the semilocal runs in VASP 6.6.1, with our own scripts for the search, the relaxations and the size correction", "known_error": "As it's run here, against 18 measured levels of s and p elements on a site (13 in Si or Ge), this method was 0.08 eV off on average, or 9% of the gap (36% at worst), and mostly too high, where guessing mid-gap is 32% off. That passed our mark. The tests of the method as it's run here weren't blind: the calculation, and our rules for which values count, were refined after results on those cases had been seen, though nothing was fitted to them."}, "values": {"host_band_gap_eV": 1.84, "stable_charges": null, "transition_levels": [{"charges": "+2/0", "above_valence_band_eV": null, "below_conduction_band_eV": null}, {"charges": "0/-2", "above_valence_band_eV": null, "below_conduction_band_eV": null}]}}, "DD-RSH-CAM": {"method": {"name": "DD-RSH-CAM supercell at one k-point, with the atoms relaxed from where r²SCAN+rVV10 left them after a search in PBEsol, and also from where the other hybrid did, and corrected for its size, with r²SCAN+rVV10's changes of energy in a larger supercell of 120 atoms at four k-points", "program": "Our DFT code, after the semilocal runs in VASP 6.6.1, with our own scripts for the search, the relaxations and the size correction", "known_error": "As it's run here, against 16 measured levels of s and p elements on a site (13 in Si or Ge), this method was 0.10 eV off on average, or 10% of the gap (42% at worst), and mostly too high, where guessing mid-gap is 31% off. That passed our mark. It gave no value for 2 more. The tests of the method as it's run here weren't blind: the calculation, and our rules for which values count, were refined after results on those cases had been seen, though nothing was fitted to them."}, "values": {"host_band_gap_eV": 1.81, "stable_charges": null, "transition_levels": [{"charges": "+2/0", "above_valence_band_eV": null, "below_conduction_band_eV": null}, {"charges": "0/-2", "above_valence_band_eV": null, "below_conduction_band_eV": null}]}}}, "formation_energy_from_the_elements_in_mid_gap": {"about": "The guest comes from its element at 0 K, and any atom that it replaces returns to its own, so no compound limits their chemical potentials. The Fermi level is in the middle of HSE06's gap, and each method has its own lowest charge there. The elements have r²SCAN's structures and magnetic orders in each method, but for weak moments and moves worth under 0.05 eV, and any change that r²SCAN found in a larger supercell is added in each. Unless it's noted otherwise, the r²SCAN and rev-vdW-DF2 values are VASP's, shifted by our DFT code's difference from it on single points in r²SCAN. The HSE06 value comes from the same code and supercells as its levels, with no dispersion forces. The rev-vdW-DF2 value comes from single points in VASP on r²SCAN's structures and spins, at each charge within 0.5 eV of the lowest in r²SCAN. HSE06's and rev-vdW-DF2's formation energies haven't been checked against measurements.", "r²SCAN+rVV10": {"program": "VASP, shifted towards our DFT code", "charge": 0, "energy_eV": -1.22}, "HSE06": {"program": "our DFT code", "charge": 0, "energy_eV": -1.2, "by_charge_with_fermi_level_at_valence_band_top_eV": {"0": -1.2}}, "rev-vdW-DF2": {"program": "VASP, shifted towards our DFT code", "charge": 0, "energy_eV": -1.19}, "agreement": {"on_the_sign": "they agree", "spread_eV": 0.03, "spread_as_percent_of_the_mean_size": 2}}, "explaining_quantities": {"about": "These are for the first supercell, and the charges that came out stable, except those whose energy is only an estimate. Each functional relaxes from the last one's structure, and stops once it's predicted to gain under 8 meV more (16 in r²SCAN, after its first step), so distances may be a few hundredths of an Å off its own minimum, or still the last one's. One k-point can split bonds that should be equal, by as much as 6% for a soft centre in a narrow gap, and so a splitting of that size doesn't show a real distortion. A guest's move off its site may be false too. Orbitals are Kohn–Sham ones at the supercell's one k-point, which misses the band edges, and count from that functional's own valence-band top with no correction for the cell's charge, so they aren't transition levels. The nearest atoms needn't all be bonded.", "host_band_edges_on_r²SCAN+rVV10's_structure_with_the_mean_potentials_aligned": {"r²SCAN+rVV10": {"valence_band_top_eV": 0.0, "conduction_band_bottom_eV": 1.45}, "HSE06": {"valence_band_top_eV": -0.23, "conduction_band_bottom_eV": 1.6}}, "host_static_permittivity_in_r²SCAN_principal_values": [11.1, 76.5, 126.2], "r²SCAN+rVV10": {"moments_and_shares": "within VASP's atomic spheres", "nearest_atoms_of_the_replaced_atom_Å": {"Sb": [2.53, 2.68, 2.68]}, "by_charge": {"0": {"no_atom_moved_in_this_functional": true, "nearest_atoms_Å": {"Sb": [2.08, 2.13, 2.45]}, "guest_off_its_site_Å": 0.67, "largest_move_of_a_host_atom_Å": 0.28, "the_cell's_moment_μB": 0, "highest_filled_orbital": {"eV": -0.16, "percent_on_the_guest": 1}, "lowest_empty_orbital": {"eV": 1.79, "percent_on_the_guest": 0}}, "-2": {"nearest_atoms_Å": {"Sb": [2.03, 2.06, 2.85]}, "guest_off_its_site_Å": 0.48, "largest_move_of_a_host_atom_Å": 1.27, "the_cell's_moment_μB": 0, "highest_filled_orbital": {"eV": 0.42, "percent_on_the_guest": 2}, "lowest_empty_orbital": {"eV": 1.75, "percent_on_the_guest": 1}}}}, "HSE06": {"moments_and_shares": "Hirshfeld's and Voronoi's, in our DFT code", "nearest_atoms_of_the_replaced_atom_Å": {"Sb": [2.51, 2.67, 2.67]}, "by_charge": {"+2": {"is_settled": false, "nearest_atoms_Å": {"S": [1.67], "Sb": [2.2, 2.78]}, "guest_off_its_site_Å": 1.39, "largest_move_of_a_host_atom_Å": 0.62, "the_cell's_moment_μB": 0, "highest_filled_orbital": {"eV": -0.14, "percent_on_the_guest": 0}, "lowest_empty_orbital": {"eV": 2.07, "percent_on_the_guest": 4}}, "0": {"is_settled": false, "nearest_atoms_Å": {"Sb": [2.01, 2.02, 2.8]}, "guest_off_its_site_Å": 0.61, "largest_move_of_a_host_atom_Å": 0.37, "the_cell's_moment_μB": 0, "highest_filled_orbital": {"eV": -0.2, "percent_on_the_guest": 1}, "lowest_empty_orbital": {"eV": 2.21, "percent_on_the_guest": 0}}, "-2": {"is_settled": false, "nearest_atoms_Å": {"Sb": [1.98, 2.01, 3.1]}, "guest_off_its_site_Å": 0.45, "largest_move_of_a_host_atom_Å": 1.12, "the_cell's_moment_μB": 0, "highest_filled_orbital": {"eV": 0.11, "percent_on_the_guest": 3}, "lowest_empty_orbital": {"eV": 2.2, "percent_on_the_guest": 2}}}}, "DD-RSH-CAM": {"moments_and_shares": "Hirshfeld's and Voronoi's, in our DFT code", "nearest_atoms_of_the_replaced_atom_Å": {"Sb": [2.51, 2.67, 2.67]}, "by_charge": {"+2": {"is_settled": false, "nearest_atoms_Å": {"S": [1.65], "Sb": [2.17, 2.79]}, "guest_off_its_site_Å": 1.41, "largest_move_of_a_host_atom_Å": 0.62, "the_cell's_moment_μB": 0, "highest_filled_orbital": {"eV": -0.15, "percent_on_the_guest": 0}, "lowest_empty_orbital": {"eV": 2.05, "percent_on_the_guest": 3}}, "0": {"is_settled": false, "nearest_atoms_Å": {"Sb": [2.01, 2.01, 2.78]}, "guest_off_its_site_Å": 0.62, "largest_move_of_a_host_atom_Å": 0.38, "the_cell's_moment_μB": 0, "highest_filled_orbital": {"eV": -0.2, "percent_on_the_guest": 1}, "lowest_empty_orbital": {"eV": 2.19, "percent_on_the_guest": 0}}, "-2": {"is_settled": false, "nearest_atoms_Å": {"Sb": [1.97, 1.99, 3.16]}, "guest_off_its_site_Å": 0.47, "largest_move_of_a_host_atom_Å": 1.13, "the_cell's_moment_μB": 0, "highest_filled_orbital": {"eV": 0.13, "percent_on_the_guest": 2}, "lowest_empty_orbital": {"eV": 2.17, "percent_on_the_guest": 2}}}}}, "structure": {"host": {"relaxed_in": "r²SCAN+rVV10", "relaxed_by": "our DFT code", "cell": {"a": 11.467, "b": 3.841, "c": 11.223}, "sites": [["Sb", "4c", 0.029, 0.25, 0.1735], ["Sb", "4c", 0.3524, 0.25, 0.9652], ["S", "4c", 0.0497, 0.25, 0.6223], ["S", "4c", 0.2047, 0.25, 0.3092], ["S", "4c", 0.3759, 0.25, 0.561]], "starting_structure": "a calculated one from the Materials Project"}, "defect_in_r²SCAN+rVV10": {"supercell_vectors_Å": [[0.0, 0.0, -11.223], [0.0, -11.467, 0.0], [-11.522, 0.0, 0.0]], "the_16_nearest_atoms_from_the_guest_by_charge_Å": {"0": [["Sb", 0.04, -1.38, 1.55], ["Sb", -1.64, -0.11, -1.35], ["Sb", 1.97, -0.15, -1.45], ["S", -1.92, -2.43, -0.51], ["S", 1.98, -2.42, -0.49], ["S", -1.82, -0.24, 2.89], ["S", 1.91, -0.23, 2.86], ["S", 0.04, -1.23, -3.26], ["S", 0.07, 2.51, -2.56], ["S", -3.79, 0.62, 0.24], ["S", 3.93, 0.6, 0.21], ["Sb", 0.02, -3.52, -2.32], ["Sb", 0.04, 4.36, 0.07], ["Sb", -3.78, -1.36, 1.78], ["Sb", 3.89, -1.38, 1.77], ["S", -1.87, 3.45, 2.34]], "-2": [["Sb", 0.08, -1.54, 1.32], ["Sb", -1.57, 0.22, -1.31], ["Sb", 2.21, -0.29, -1.78], ["Sb", -0.35, 3.04, -0.56], ["S", -1.82, -2.46, -0.67], ["S", 2.04, -2.5, -0.71], ["S", -1.76, -0.48, 2.76], ["S", 2.01, -0.39, 2.67], ["S", -3.7, 0.5, 0.13], ["S", 0.15, -1.34, -3.54], ["S", 0.21, 2.36, -2.97], ["S", 4.03, 0.45, -0.01], ["Sb", -0.01, -3.52, -2.42], ["S", -1.83, 3.26, 2.09], ["Sb", -3.69, -1.6, 1.57], ["Sb", 0.17, 2.18, 3.82]]}}}, "notes": {"on all the methods": ["Charges from +2 to −2 were calculated, in a supercell of 60 atoms whose images lie 11.2 Å apart. There, at one mean-value k-point, away from Γ, VASP relaxed 109 defect structures with PBEsol, and then, with r²SCAN+rVV10, the best at each charge that the defect held. A relaxation stops, often at its first step in the second functional, once it is predicted to gain under 4 meV more in the first or 8 meV in the second (16 after its first step), and that gain is counted. One that runs out of steps may have up to 50 meV left. The size correction (after Kumagai and Oba) uses a static permittivity of 11 to 126 by axis. Of the structures in PBEsol, 28 began from random distortions on the reported site, at charges of +2, 0 and −2, and ten of these came to no usable end. Where PBEsol left other forms near the best there, the lowest few were relaxed in r²SCAN+rVV10 too. Last, two in PBEsol began from the best structure of a nearby charge. That stage, with its finds carried to nearby charges, lowered the first supercell's own state by 0.18 eV at −2. Since the first supercell's size can decide between close structures, two more of them, at charges of 0 and −2, were relaxed in r²SCAN+rVV10 in a larger one too. No clearly lower state came of that. Each of three sites of S had its own search through the charges. The numbers here are for the site S2, on which the defect costs least in r²SCAN+rVV10, to within 0.1 eV, in mid-gap.", "The levels on the other sites are only for information, and are from r²SCAN+rVV10's energies in the first supercell, counted from HSE06's valence-band top. On S1 it costs 0.04 eV less in mid-gap, and has (0/−2) unsettled at 1.48 eV. On S3 it costs 0.07 eV more in mid-gap, and has (+2/0) at 0.09 eV; (0/−2) at 1.41 eV. So a lower state on another site may have been missed.", "An electron that might trap itself beside it wasn't sought.", "Only the nearest neighbours are listed, so longer bonds may be left out.", "An element's sites are numbered in the order in which the structure lists them.", "Every value leaves out spin–orbit coupling, which in r²SCAN+rVV10 narrows the host's gap by 0.06 eV (4%).", "The host was relaxed with its symmetry kept. On a coarser k-mesh that both codes took, VASP's gap with the supercell's PAW files differs from our DFT code's in HSE06 by −0.042 eV (−2.3%), and in DD-RSH-CAM by −0.082 eV (−4.5%). The conduction-band bottom is set by our DFT code's gap, so depths below it from VASP's cells would change by as much against VASP's own.", "DD-RSH-CAM's share of exact exchange comes from the electronic permittivity in r²SCAN, and wasn't made self-consistent. Fitted to the screening in the random-phase approximation on r²SCAN's bands, its inverse range is 1.24 Å⁻¹.", "The search can still miss a lower structure. In 91 settled defects of a random sample, twelve further random starting structures at each charge that they held lowered the least energy at some Fermi level by over 0.1 eV in 11, in r²SCAN's first supercell. The median of those falls was 0.4 eV (17% of the gap), and the largest 1.9 eV. Counting unstable charges too, 27 of 424 states fell by over 0.1 eV. This record's values include no such further random structures.", "At a charge of −2, the stage with random starts replaced the search's earlier state, for a gain of under 0.5 eV. That earlier state may not have gone on to any larger supercell or hybrid, where it could be the lower. ", "To scale any error here, 0.1 eV is 5.5% of this crystal's gap in HSE06. The tests and other runs of ours that the methods' notes cite mostly used earlier builds of the programs."], "on r²SCAN+rVV10": ["Aligned by the mean electrostatic potential, HSE06's valence-band top lies 0.23 eV below r²SCAN+rVV10's, and its conduction-band bottom 0.15 eV above r²SCAN+rVV10's, whose gap is 1.45 eV with the supercell's settings. Unless it is said below, a deep level stays put while those edges move, so its depth changes by that edge's shift.", "With r²SCAN+rVV10, VASP also relaxed the states that are stable or nearly so in a larger supercell, of 120 atoms whose images lie 16.0 Å apart, and corrected them likewise. That changed their energies by +0.09 eV at +2, −0.01 eV at 0 and +0.20 eV at −2. In that cell they and the perfect crystal were last relaxed with four k-points in place of one, which by itself changed their energies by up to 0.01 eV. The results include those changes, while the structures are the first cell's. Any other charge takes the change of the nearest one that was repeated. Counting from the valence-band top, the first cell alone gave (+2/0) at 0.00 eV; (0/−2) unsettled at 1.48 eV.", "The level (0/−2) is where those two charges cross, but the charge −1 may be stable between them, since its hole might trap itself in so polar a crystal, and no distortion that would trap it was calculated. The charge of 0 may not be stable at all, since the state at a charge of −1 may lie lower. No positive state was found to be stable in the gap (though the crossing (+2/0) lies only 0.05 eV inside the valence band).", "At a charge of 0, it has 3 Sb at 2.08 to 2.45 Å, where S had 3 Sb at 2.53 to 2.68 Å, and lies 0.7 Å off the site. At a charge of −2, it has 3 Sb at 2.03 to 2.85 Å, where S had 3 Sb at 2.53 to 2.68 Å, and lies 0.5 Å off the site, and one Sb atom has moved 1.3 Å towards the defect's site.", "At a charge of +2 it or the atoms near it can rearrange, but the best such structure that was found misses being stable by 0.10 eV where it comes nearest: it has 1 S at 1.70 Å and 3 Sb at 2.23 to 2.82 Å, where S had 3 Sb at 2.53 to 2.68 Å, and lies 1.4 Å off the site.", "These further numbers aren't settled. With a calculated band mass of 0.66 free-electron masses, a hydrogen-like model would bind the hole at a charge of −1 by roughly 0.016 eV.", "O₂ is taken as no richer than at 1000 K and 1 bar, and all else is at 0 K.", "The chemical potentials rest on energies at 0 K in r²SCAN+rVV10, by our DFT code, of the elements, the host and any competing phases, each relaxed within its symmetry and searched for lower magnetic states in small cells. Those phases were picked from lists of known and predicted crystals by earlier calculations and learned potentials' estimates, so one may have been missed. Unmeasured cells that seem to be only the host with a little of the guest weren't counted.", "The formation energy depends only on the difference between the two chemical potentials, and other pairs may give the same."], "on HSE06": ["Our DFT code then relaxed the perfect cell and four of the defect's structures in HSE06, on the same lattice but without dispersion forces. The perfect cell's atoms moved by up to 0.03 Å, which gained 0.14 eV, and the defect's structures were given the same moves beforehand. The valence-band top and the gap of 1.84 eV are HSE06's by our DFT code for the crystal's own cell, whose atoms were relaxed likewise, but on a k-mesh and with its symmetry kept. That widened the gap by 0.01 eV.", "At each structure's end our DFT code searched for a lower electronic state, with the net spin free. The atoms were held in that search, so it can miss a state that is lower only once they have moved. For the states that count it found none more than 0.03 eV lower.", "At a charge of 0 the defect was also relaxed from the structure and spin that it has in DD-RSH-CAM, which gave the state that counts, whose gain on relaxing is from there.", "With r²SCAN+rVV10, VASP also relaxed the states that are stable or nearly so in a larger supercell, of 120 atoms whose images lie 16.0 Å apart, and corrected them likewise. That changed their energies by +0.09 eV at +2, −0.01 eV at 0 and +0.20 eV at −2. In that cell they and the perfect crystal were last relaxed with four k-points in place of one, which by itself changed their energies by up to 0.01 eV. HSE06 wasn't run in that cell, and its energies at those charges are given the same changes. Any other charge takes the change of the nearest one that was repeated.", "As the Fermi level rises through the gap, the defect's charge seems to go from +2 to 0, then −2. (+2/0) isn't settled, and came out 0.00 eV above the valence-band top and 1.84 eV below the conduction-band bottom. It takes more than one electron at once, and there the charge +1 lies at most 0.00 eV higher (which is what a free hole adds to the charge of 0), so the size of any negative U isn't known. (0/−2) isn't settled: at a charge of −1, its hole might trap itself in so polar a crystal, and no distortion that would trap it was calculated. Whatever that state's energy, the charges 0 and −2 cross 1.63 eV above the valence-band top and 0.21 eV below the conduction-band bottom. The charge of 0 may not be stable at all, since the state at a charge of −1 may lie lower.", "Counting from the valence-band top, the study from r²SCAN+rVV10's energies, in HSE06's gap of 1.83 eV on r²SCAN's structure, has (0/−2) unsettled at 1.59 eV.", "At a charge of 0, it has 3 Sb at 2.01 to 2.80 Å, where S had 3 Sb at 2.50 to 2.66 Å, and lies 0.6 Å off the site. At a charge of +2, it has 1 S at 1.67 Å and 3 Sb at 2.20 to 2.82 Å, where S had 3 Sb at 2.50 to 2.66 Å, and lies 1.4 Å off the site. At a charge of −2, it has 2 Sb at 1.98 to 2.01 Å, where S had 3 Sb at 2.50 to 2.66 Å (of which 1 Sb is now 3.10 Å away), and lies 0.4 Å off the site, and 2 Sb atoms have moved 1.0 to 1.1 Å towards the defect's site.", "The defect's own relaxation in HSE06 gained 0.05 eV at +2, 0.01 eV at 0 and 0.17 eV at −2.", "That near the valence-band top, and at so high a charge, (+2/0) may not lie in the gap at all, given the error of the correction for the cell's size."], "on DD-RSH-CAM": ["Our DFT code then relaxed the perfect cell and four of the defect's structures in DD-RSH-CAM, on the same lattice but without dispersion forces. The perfect cell's atoms moved by up to 0.03 Å, which gained 0.10 eV, and the defect's structures were given the same moves beforehand. The valence-band top and the gap of 1.81 eV are DD-RSH-CAM's by our DFT code for the crystal's own cell, whose atoms were relaxed likewise, but on a k-mesh and with its symmetry kept. That widened the gap by 0.01 eV. DD-RSH-CAM's share of exact exchange falls from 100% at short range to 9% at long range, which is the inverse of the crystal's electronic permittivity, and is half way between at 0.4 Å.", "At each structure's end our DFT code searched for a lower electronic state, with the net spin free. The atoms were held in that search, so it can miss a state that is lower only once they have moved. For the states that count it found none more than 0.03 eV lower.", "At a charge of 0 the defect was also relaxed from the structure and spin that it has in HSE06, which gave no clearly lower state that it holds tightly.", "With r²SCAN+rVV10, VASP also relaxed the states that are stable or nearly so in a larger supercell, of 120 atoms whose images lie 16.0 Å apart, and corrected them likewise. That changed their energies by +0.09 eV at +2, −0.01 eV at 0 and +0.20 eV at −2. In that cell they and the perfect crystal were last relaxed with four k-points in place of one, which by itself changed their energies by up to 0.01 eV. DD-RSH-CAM wasn't run in that cell, and its energies at those charges are given the same changes. Any other charge takes the change of the nearest one that was repeated.", "As the Fermi level rises through the gap, the defect's charge seems to go from +2 to 0, then −2. (+2/0) isn't settled, and came out 0.02 eV above the valence-band top and 1.79 eV below the conduction-band bottom. It takes more than one electron at once, and there the charge +1 lies at most 0.02 eV higher (which is what a free hole adds to the charge of 0), so the size of any negative U isn't known. (0/−2) isn't settled: at a charge of −1, its hole might trap itself in so polar a crystal, and no distortion that would trap it was calculated. Whatever that state's energy, the charges 0 and −2 cross 1.62 eV above the valence-band top and 0.19 eV below the conduction-band bottom. The charge of 0 may not be stable at all, since the state at a charge of −1 may lie lower.", "Counting from the valence-band top, the study from r²SCAN+rVV10's energies, in HSE06's gap of 1.8 eV, has (0/−2) unsettled at 1.59 eV.", "At a charge of 0, it has 3 Sb at 2.01 to 2.78 Å, where S had 3 Sb at 2.50 to 2.67 Å, and lies 0.6 Å off the site. At a charge of +2, it has 1 S at 1.65 Å and 3 Sb at 2.17 to 2.84 Å, where S had 3 Sb at 2.50 to 2.67 Å, and lies 1.4 Å off the site. At a charge of −2, it has 2 Sb at 1.98 Å, where S had 3 Sb at 2.50 to 2.67 Å (of which 1 Sb is now 3.16 Å away), and lies 0.5 Å off the site, and 2 Sb atoms have moved 1.0 to 1.1 Å towards the defect's site.", "The defect's own relaxation in DD-RSH-CAM gained 0.06 eV at +2, 0.10 eV at 0 and 0.15 eV at −2.", "That near the valence-band top, and at so high a charge, (+2/0) may not lie in the gap at all, given the error of the correction for the cell's size."]}, "run_times": ["HSE06 single point, with a search for lower states, in our DFT code (60 atoms): 1,163 s on 8 vCPUs (Intel Xeon).", "HSE06 relaxation, with a search for lower states, in our DFT code, 6 runs (60 atoms): 669 to 1,763 s each on 8 vCPUs (AMD EPYC, Intel Xeon).", "HSE06 band edges of the host in our DFT code, 2 runs (20 atoms): 57 to 107 s each on 16 vCPUs (AMD EPYC).", "HSE06 relaxation of the host's own cell in our DFT code (20 atoms): 162 s on 8 vCPUs (Intel Xeon).", "DD-RSH-CAM single point, with a search for lower states, in our DFT code (60 atoms): 615 s on 8 vCPUs (AMD EPYC).", "DD-RSH-CAM relaxation, with a search for lower states, in our DFT code, 6 runs (60 atoms): 818 to 2,785 s each on 8 vCPUs (AMD EPYC, Intel Xeon).", "DD-RSH-CAM band edges of the host in our DFT code, 2 runs (20 atoms): 164 to 264 s each on 16 vCPUs (Intel Xeon).", "DD-RSH-CAM relaxation of the host's own cell in our DFT code (20 atoms): 129 s on 8 vCPUs (AMD EPYC).", "HSE06 single point of a reference in our DFT code, 2 runs (2 to 32 atoms): 10 to 114 s each on 8 vCPUs (AMD EPYC).", "r²SCAN+rVV10 single point, with a search for lower states, in our DFT code, 3 runs (60 atoms): 64 to 86 s each on 8 vCPUs (AMD EPYC, Intel Xeon).", "r²SCAN+rVV10 single point of a reference in our DFT code, 2 runs (2 to 32 atoms): 8 to 19 s each on 8 vCPUs (AMD EPYC)."]}